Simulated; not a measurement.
{"formula": "Ba4TiN4", "space_group": "P-1", "property": "Bader charges", "method": {"name": "r²SCAN, with Bader's analysis of the density", "program": "our DFT code", "known_error": "In our tests on over 100 crystals, our DFT code's and VASP's mean charges of an element differed by 0.01 e in the median, and by about 0.3 e at most, in perchlorates, where our DFT code's match a calculation with all the electrons."}, "notes": ["A Bader charge is not an oxidation state: in a salt it's usually smaller, and in an alloy it also counts how the atoms share the space.", "Our own script averages the atoms' charges, and gives any maximum of the density on a bond between two like atoms of a non-metal or metalloid to those atoms.", "The remaining notes are on the crystal's structure and ground state.", "The gap in r²SCAN is typically 20 to 30% too narrow, by our tests."], "values": {"mean_charges_e": {"Ba": 1.3, "Ti": 1.91, "N": -1.78}, "mean_basin_volumes_Å3": {"Ba": 26.2, "Ti": 9.2, "N": 19.2}}, "structure": {"cell": {"a": 6.716, "b": 6.79, "c": 9.646, "alpha": 72.2, "beta": 79.42, "gamma": 66}, "sites": [["Ba", "2i", 0.2114, 0.005, 0.0617], ["Ba", "2i", 0.2471, 0.7304, 0.4604], ["Ba", "2i", 0.2697, 0.0766, 0.6542], ["Ba", "2i", 0.2914, 0.5245, 0.8797], ["Ti", "2i", 0.2312, 0.3381, 0.2562], ["N", "2i", 0.035, 0.1746, 0.3177], ["N", "2i", 0.0755, 0.6388, 0.1373], ["N", "2i", 0.4004, 0.3141, 0.4113], ["N", "2i", 0.4591, 0.1807, 0.1267]], "relaxed_in": "r²SCAN", "starting_structure": "a calculated one from the Materials Project"}, "ground_state": {"method": "r²SCAN", "program": "our DFT code", "energy_above_hull_meV_per_atom": 44, "magnetic_order": "none"}, "run_times": {"this_property": ["Our DFT code, r²SCAN single point with Bader charges (18 atoms, 120 k-points): 24 s on 16 vCPUs (AMD EPYC)."]}}